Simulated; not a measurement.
{"series": "Capture at the levels of N_O–v_Ga in crystalline InGaZnO₄, with Ga and Zn ordered in rows", "what_changes": "the charge", "about": "These values are gathered from the members' own records, and the series may have further members that aren't given here. A pair of members is compared in the methods that have both. The methods disagree on it if two put it in opposite orders, each by more than any stated margin, and it's otherwise too close to tell if one is within that margin. Signs are counted likewise. A percentage is null where the mean size is within the margin. Agreement between methods doesn't show that they're right.", "quantities": [{"quantity": "the level above the valence band, in eV", "methods_and_checks": ["DFT, in supercells of 120 to 224 sites, with the screened hybrid HSE06, r²SCAN with 1/ε∞ of exact exchange (DD-r²SCAN), the middle-range hybrid HISS and plain r²SCAN. Each has its own band edges and its own curves, along the line between the two charges' minima. A small v is a vacancy. HSE06's levels passed their lab check, missing 55 measured ones, mostly in Si, Ge and GaN, by 0.13 eV on average (10% of the gap), while HISS's and r²SCAN's failed it. HSE06's differences within a host missed by 0.14 eV, nearly their own mean size, its only three in oxides were about 0.4 eV too shallow, and no gate oxide or silicon nitride was checked."], "members": [{"member": "(+2/+1)", "note": "Its own record has further notes. In N_O–v_Ga(+2), N has left its site. In N_O–v_Ga(+1), N has left its site.", "HSE06": 2.03, "DD-r²SCAN": 2.45, "HISS": 2.49, "r²SCAN": 1.05}, {"member": "(-2/-3)", "note": "-2 is never the stable charge. Its own record has further notes.", "HSE06": 2.45, "DD-r²SCAN": 3.09, "HISS": 3.05, "r²SCAN": 1.62}], "agreement": {"margin": 0.03, "all methods": {"on_each_member's_sign": {"disagree": 0}, "on_each_pair's_order": {"disagree": 0}}, "DD-r²SCAN against HSE06": {"on_each_member's_sign": {"disagree": 0}, "on_each_pair's_order": {"disagree": 0}, "mean_difference": 0.53, "mean_absolute_difference_as_percent_of_the_mean_size": 23.7, "mean_absolute_difference_in_changes_between_members_as_percent_of_their_mean_size": 52.4}, "HISS against HSE06": {"on_each_member's_sign": {"disagree": 0}, "on_each_pair's_order": {"disagree": 0}, "mean_difference": 0.53, "mean_absolute_difference_as_percent_of_the_mean_size": 23.7, "mean_absolute_difference_in_changes_between_members_as_percent_of_their_mean_size": 33.3}, "r²SCAN against HSE06": {"on_each_member's_sign": {"disagree": 0}, "on_each_pair's_order": {"disagree": 0}, "mean_difference": -0.905, "mean_absolute_difference_as_percent_of_the_mean_size": 40.4, "mean_absolute_difference_in_changes_between_members_as_percent_of_their_mean_size": 35.7}}}, {"quantity": "the mean of the two charges' relaxation energies, in eV", "methods_and_checks": ["DFT, in supercells of 120 to 224 sites, with the screened hybrid HSE06, r²SCAN with 1/ε∞ of exact exchange (DD-r²SCAN), the middle-range hybrid HISS and plain r²SCAN. Each has its own band edges and its own curves, along the line between the two charges' minima. A small v is a vacancy. These missed their lab check: 20 in HSE06, mostly in GaN, were too large by 0.17 eV on average (53% of their mean), as an offset and not a factor, though changes within a host were good to 28%."], "members": [{"member": "(+2/+1)", "note": "Its own record has further notes. In N_O–v_Ga(+2), N has left its site. In N_O–v_Ga(+1), N has left its site. HSE06's and r²SCAN's rest on an extended curve.", "HSE06": 1.51, "HISS": 1.68, "r²SCAN": 1.2}, {"member": "(-2/-3)", "note": "-2 is never the stable charge. Its own record has further notes.", "HSE06": 1.15, "DD-r²SCAN": 1.29, "HISS": 1.41, "r²SCAN": 0.74}]}, {"quantity": "the classical barrier to capturing an electron, in eV, where the level is in the gap and the curves give one under 2.5", "methods_and_checks": ["DFT, in supercells of 120 to 224 sites, with the screened hybrid HSE06, r²SCAN with 1/ε∞ of exact exchange (DD-r²SCAN), the middle-range hybrid HISS and plain r²SCAN. Each has its own band edges and its own curves, along the line between the two charges' minima. A small v is a vacancy. These missed their lab check: half of 16 in HSE06 were 0.12 to 2.3 eV where the measured activation energy is under 0.09, so a high one doesn't show that the real capture is slow."], "members": [{"member": "(+2/+1)", "note": "Its own record has further notes. In N_O–v_Ga(+2), N has left its site. In N_O–v_Ga(+1), N has left its site. HSE06's and r²SCAN's rest on an extended curve.", "HSE06": 0.05, "DD-r²SCAN": 0.0, "HISS": 0.0, "r²SCAN": 0.06}, {"member": "(-2/-3)", "note": "-2 is never the stable charge. Its own record has further notes.", "DD-r²SCAN": 0.04, "HISS": 0.05}]}, {"quantity": "the classical barrier to capturing a hole, in eV, where the level is in the gap and the curves give one under 2.5", "methods_and_checks": ["DFT, in supercells of 120 to 224 sites, with the screened hybrid HSE06, r²SCAN with 1/ε∞ of exact exchange (DD-r²SCAN), the middle-range hybrid HISS and plain r²SCAN. Each has its own band edges and its own curves, along the line between the two charges' minima. A small v is a vacancy. These missed their lab check: half of 16 in HSE06 were 0.12 to 2.3 eV where the measured activation energy is under 0.09, so a high one doesn't show that the real capture is slow."], "members": [{"member": "(+2/+1)", "note": "Its own record has further notes. In N_O–v_Ga(+2), N has left its site. In N_O–v_Ga(+1), N has left its site.", "HSE06": 0.07, "r²SCAN": 0.0}, {"member": "(-2/-3)", "note": "-2 is never the stable charge. Its own record has further notes. HSE06's rests on an extended curve."}]}]}